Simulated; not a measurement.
{"formula": "SrLaPtAu", "space_group": "Amm2", "property": "electric field gradients and quadrupole couplings", "method": {"name": "r²SCAN", "program": "dft", "known_error": "These runs use's own PAW data, which differ from the ground state's."}, "notes": ["The gradients are for atoms at rest. Vzz is the tensor's principal value of largest size. A coupling is the size of eQVzz/h, for the isotope's tabulated quadrupole moment Q (Stone, IAEA, INDC(NDS)-0833, 2021).", "Spin–orbit coupling is left out, which can move the gradients at and beside Pt and Au. In our tests it moved some heavy elements' by next to nothing, and Bi's in Bi₂Se₃ by over half.", "We haven't compared a gradient at Pt with measurement, so the known error doesn't cover it."], "caution": "Some of these results are doubtful; see the notes after them.", "values": {"sites": {"Sr": {"Vzz_1e21_V_per_m2": 1.31, "asymmetry": 0.51, "isotope": "87Sr", "quadrupole_coupling_size_MHz": 9.68, "highest_NQR_line_MHz": 1.58}, "La": {"Vzz_1e21_V_per_m2": 5.27, "asymmetry": 0.7, "isotope": "139La", "quadrupole_coupling_size_MHz": 26.2, "highest_NQR_line_MHz": 5.33}, "Pt": {"Vzz_1e21_V_per_m2": 15.5, "asymmetry": 0.74}, "Au": {"Vzz_1e21_V_per_m2": 13.8, "asymmetry": 0.48, "Vzz_axis": "along b", "isotope": "197Au", "quadrupole_coupling_size_MHz": 183, "highest_NQR_line_MHz": 94.9}}}, "structure": {"cell": {"a": 4.504, "b": 4.108, "c": 11.68}, "sites": [["Sr", "2a", 0, 0, 0], ["La", "2b", 0.5, 0, 0.274], ["Pt", "2a", 0, 0, 0.7315], ["Au", "2b", 0.5, 0, 0.5614]], "relaxed_in": "r²SCAN", "starting_structure": "a calculated one from the Alexandria database"}, "ground_state": {"method": "r²SCAN", "program": "dft", "energy_above_hull_meV_per_atom": 72, "magnetic_order": "none"}, "notes_on_the_results": {"notes": ["By Löwdin's projections in the DFT code, Au's d orbitals hold 9.65 electrons, and dxy + dx²−y² − (dxz + dyz)/2 − dz² is 0.00, with z along the axis of Vzz. These counts move charge from anions to cations, so they compare only between sites with like neighbours, and to about 0.03 electron. A positive imbalance makes Vzz more positive, but uneven p orbitals, which aren't counted, often outweigh it.", "The gradient at Pt is what is left of large parts that cancel.", "The gradient at Au is less sure than the known error says. Those of linear gold(I) were 11 to 38% too small, and those of square-planar gold(III) up to 1.9 mm/s off, most of all where the measured one is near zero.", "At Sr, La and Pt, a coarser mesh of k-points may change the gradient by up to a quarter, or by 0.04 × 10²¹ V/m² where it is small."]}, "run_times": {"this_property": ["r²SCAN single point with electric field gradients (4 atoms, 9,438 k-points): 1.9 min on 16 vCPUs (Intel Xeon).", "r²SCAN single point with electric field gradients on a coarser k-mesh as a check (4 atoms, 3,528 k-points): 92 s on 4 vCPUs (Intel Xeon).", "r²SCAN single point (4 atoms, 1,920 k-points): 75 s on 4 vCPUs (Intel Xeon).", "Together these used 42 vCPU-minutes."]}}